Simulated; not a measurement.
{"formula": "Ti6RuSi2", "space_group": "P-62m", "property": "Mössbauer parameters", "of": {"nucleus": "99Ru"}, "method": {"name": "r²SCAN", "program": "dft", "known_error": "In our tests its isomer shifts missed 11 measured ones by 0.06 mm/s on average, of a range of 1.9."}, "notes": ["The parameters are for atoms at rest. Velocities are for the γ ray of 89.4 keV. The coupling is eQVzz, for the excited level's tabulated quadrupole moment Q of +231 mb (Stone, IAEA, INDC(NDS)-0833, 2021).", "The hyperfine field rests on the calculated magnetic order, leaves out its orbital and dipolar parts, which can be as large, and isn't given as a value. In our tests on two oxides, with parallel spins, it was 0.9 and 2.9 times the measured one.", "The isomer shift is against Ru metal, from the density at the nucleus by a straight line that is fitted to the measured shifts of 11 sites. Four of those are complex ions, which we calculated in salts of our own choice. We haven't compared this nucleus's calculated couplings with measured ones.", "The gradients are those of the magnetic state, whose order, uneven filling of the orbitals or slight distortion can give a site a gradient or an asymmetry that the structure's symmetry forbids."], "caution": "The crystal's structure or ground state is in some doubt; see the notes after the results.", "structure": {"cell": {"a": 7.25, "c": 3.097}, "sites": [["Ti", "3f", 0.4054, 0, 0], ["Ti", "3g", 0.7321, 0, 0.5], ["Ru", "1a", 0, 0, 0], ["Si", "2d", "1/3", "2/3", 0.5]], "relaxed_in": "r²SCAN", "starting_structure": "a guess, made by putting other elements into a structure that a learned potential had relaxed, and scaling its cell"}, "values": {"sites": {"Ru": {"isomer_shift_mm_per_s": 0.31, "quadrupole_coupling_mm_per_s": 0.95, "Vzz_1e21_V_per_m2": 12.3, "asymmetry": 0.04, "Vzz_axis": "along c", "contact_hyperfine_field_T": null}}}, "ground_state": {"method": "r²SCAN", "program": "dft", "energy_above_hull_meV_per_atom": 109, "magnetic_order": "antiferromagnetic", "kind_of_order_is_decided_in_this_method": false}, "notes_on_the_results": {"notes": ["At Ru the calculation gives a contact hyperfine field of size 1.5 T.", "By Löwdin's projections, Ru's d orbitals hold 7.45 electrons, and dxy + dx²−y² − (dxz + dyz)/2 − dz² is +0.05, with z along the axis of Vzz. These counts move charge from anions to cations, so they compare only between sites with like neighbours, and to about 0.03 electron. A positive imbalance makes Vzz more positive, but uneven p orbitals, which aren't counted, often outweigh it.", "The remaining notes are on the crystal's structure and ground state.", "The magnetic order is undecided, since the lowest states are too close to rank with confidence. DFT often gives a metal weak moments that the real one lacks, so this one's may not be real."]}, "run_times": {"this_property": ["r²SCAN single point with electric field gradients, 2 runs (18 atoms, spin-polarised): 85 s (392 k-points) and 2.8 min (891 k-points) on 16 vCPUs (AMD EPYC).", "r²SCAN single point (18 atoms, 392 k-points, spin-polarised): 1.9 min on 16 vCPUs (AMD EPYC).", "Together these used 99 vCPU-minutes."]}}